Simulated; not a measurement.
{"formula": "AgMn3(H2AsO4)(AsO4)2", "space_group": "C2/c", "property": "dielectric response", "method": {"name": "r²SCAN+U (U = 1.7 eV on Mn) finite displacements for the vibrations and the Born charges, by forces and Berry phases, and HSE06 perturbation theory for the electronic permittivity, at 0 K, in its magnetic order and averaged over that order's domains", "program": "dft", "known_error": "In our tests of this method on magnetic insulators in which HSE06 gave a value, most of them with a U, the electronic permittivity was typically 5% from the measured one (12 crystals, whose mean errors reached 10%), and the static one typically 7% (15, many measured at room temperature, whose mean errors reached 21%), but no tested crystal was molecular or hydrogen-bonded."}, "notes": ["Perturbation theory here doesn't take r²SCAN with spin, so the electronic permittivity is HSE06's, on the same structure.", "Any group that turns in the real crystal, and would add to the static permittivity, is held here in one orientation.", "The indices and the reflectance, at normal incidence, hold well below the gap and above the vibrations, and the polarisability is by Clausius and Mossotti's relation. A single permittivity is a mean over directions, and the single index and the reflectance follow from the mean electronic permittivity. The principal indices are listed lowest first, and the birefringence is their spread.", "Tensors have x along a and y in the plane of a and b, and a Born tensor is that of the atom at its site's listed position, with a row for each direction of the field. An element's sites are numbered in the structure's order.", "The listed frequencies are harmonic, at Γ and transverse, with each degenerate set given once. Stability away from Γ wasn't calculated.", "The remaining notes are on the crystal's structure and ground state.", "In our tests on oxides of divalent Mn or Ni, the gap in r²SCAN with a U was mostly too narrow, by up to 1.8 eV.", "r²SCAN+U can choose the wrong magnetic order, or give one to a crystal that really has none."], "caution": "Some of these results are doubtful; see the notes after them.", "values": {"static_permittivity": 16.1, "electronic_permittivity": 3.28, "ionic_permittivity": 12.8, "refractive_index": 1.81, "principal_refractive_indices": [1.797, 1.804, 1.829], "birefringence": 0.032, "reflectance_below_the_gap": 0.083, "electronic_polarisability_Å3_per_formula_unit": 25.7, "static_permittivity_tensor": [[19.4, 0, 4.06], [0, 19.1, 0], [4.06, 0, 9.67]], "electronic_permittivity_tensor": [[3.25, 0, 0.01], [0, 3.35, 0], [0.01, 0, 3.24]], "born_charges_e": [{"site": "Ag", "mean": 1.32, "tensor": [[1.58, 0, 0.05], [0, 0.94, 0], [0.01, 0, 1.44]]}, {"site": "Mn1", "mean": 2.57, "tensor": [[2.91, 0, 0.05], [0, 2.26, 0], [0.07, 0, 2.55]]}, {"site": "Mn2", "mean": 2.49, "tensor": [[2.34, -0.04, -0.16], [0.17, 2.63, 0.04], [-0.12, 0.06, 2.51]]}, {"site": "H", "mean": 1.07, "tensor": [[0.26, 0.87, 0.15], [0.15, 2.62, 0.4], [0.03, 0.39, 0.32]]}, {"site": "As1", "mean": 3.72, "tensor": [[3.84, 0, 0.24], [0, 3.67, 0], [0.16, 0, 3.64]]}, {"site": "As2", "mean": 3.55, "tensor": [[3.41, 0.22, 0.02], [0.17, 3.66, 0.12], [0.09, 0.17, 3.59]]}, {"site": "O1", "mean": -1.74, "tensor": [[-1.48, 0.15, 0.06], [0.1, -1.52, 0.46], [0.12, 0.38, -2.21]]}, {"site": "O2", "mean": -1.8, "tensor": [[-1.81, -0.9, -0.29], [-0.45, -2.58, -0.25], [-0.27, -0.29, -1.0]]}, {"site": "O3", "mean": -1.9, "tensor": [[-2.29, 0.26, -0.38], [0.13, -2.29, 0.13], [-0.34, 0.1, -1.11]]}, {"site": "O4", "mean": -1.8, "tensor": [[-1.65, -0.4, -0.03], [-0.44, -2.34, -0.1], [-0.05, -0.09, -1.42]]}, {"site": "O5", "mean": -1.86, "tensor": [[-1.46, 0.02, 0.04], [0.02, -1.74, 0.43], [0, 0.43, -2.38]]}, {"site": "O6", "mean": -1.82, "tensor": [[-1.48, 0.1, 0.43], [0.05, -1.87, -0.57], [0.42, -0.57, -2.11]]}], "infrared_active_frequencies_cm-1": [37, 69, 77, 88, 94, 94, 117, 130, 141, 147, 148, 161, 164, 173, 174, 183, 186, 195, 203, 214, 221, 239, 241, 247, 258, 286, 299, 301, 314, 325, 344, 361, 363, 378, 383, 399, 416, 429, 435, 439, 453, 511, 737, 743, 769, 770, 781, 788, 798, 801, 810, 811, 854, 860, 965, 985, 1243, 1341, 1826, 1935], "permittivity_that_each_adds": [0.2, 2.68, 0.83, 0.2, 0.01, 1.49, 0.13, 0.04, 0.07, 0.16, 0.41, 0.34, 0.09, 0.39, 0.2, 0.43, 0.26, 0.0, 0.41, 0.49, 0.21, 0.23, 0.1, 0.17, 0.09, 0.42, 0.2, 0.0, 0.17, 0.2, 0.09, 0.05, 0.27, 0.04, 0.18, 0.23, 0.11, 0.03, 0.01, 0.11, 0.01, 0.12, 0.03, 0.15, 0.02, 0.01, 0.16, 0.1, 0.01, 0.08, 0.02, 0.01, 0.02, 0.0, 0.02, 0.0, 0.04, 0.08, 0.01, 0.18], "other_optical_frequencies_cm-1": [34, 44, 74, 84, 92, 97, 103, 107, 119, 128, 132, 139, 143, 147, 158, 161, 164, 171, 181, 199, 208, 208, 217, 223, 233, 265, 267, 271, 288, 301, 306, 315, 344, 344, 376, 377, 379, 387, 388, 401, 424, 439, 448, 462, 495, 740, 749, 768, 782, 787, 789, 802, 821, 829, 835, 852, 863, 956, 1016, 1255, 1325, 1862, 1878], "highest_polar_longitudinal_frequency_cm-1": 2109}, "structure": {"cell": {"a": 12.411, "b": 12.693, "c": 6.916, "beta": 113.56}, "sites": [["Ag", "4e", 0, 0.0039, 0.25], ["Mn", "4e", 0, 0.712, 0.25], ["Mn", "8f", 0.1999, 0.1584, 0.6114], ["H", "8f", 0.1133, 0.4834, 0.2973], ["As", "4e", 0, 0.3183, 0.25], ["As", "8f", 0.2209, 0.1174, 0.1144], ["O", "8f", 0.0341, 0.247, 0.4697], ["O", "8f", 0.1145, 0.4002, 0.2692], ["O", "8f", 0.1357, 0.4093, 0.835], ["O", "8f", 0.1496, 0.0013, 0.0999], ["O", "8f", 0.1523, 0.1776, 0.8778], ["O", "8f", 0.2113, 0.1902, 0.311]], "relaxed_in": "r²SCAN+U (U = 1.7 eV on Mn)", "starting_structure": "a measured one from the Crystallography Open Database"}, "ground_state": {"method": "r²SCAN+U", "program": "dft", "energy_above_hull_meV_per_atom": 0, "magnetic_order": "antiferromagnetic", "kind_of_order_is_decided_in_this_method": false}, "notes_on_the_results": {"notes": ["Of the 12.8 that the ions add to the mean permittivity, 2.68 comes from the vibration at 69 cm⁻¹ (kinetic energy 40% Ag, 24% O, 18% Mn and 15% As) and 1.49 from that at 94 cm⁻¹ (41% Mn, 32% As and 22% O). The lowest vibration that adds 0.1 or more is at 37 cm⁻¹ (79% Ag), and adds 0.20. The polar vibrations' mean frequency, weighted by what each adds and taken over inverse squares, is 104 cm⁻¹.", "The lowest optical vibration's kinetic energy is 99% Ag, and the highest one's 89% H and 10% O.", "A proton lies in a short hydrogen bond, which harmonic vibrations describe poorly.", "The structure's symmetry forbids piezoelectricity.", "For comparison, the crystal was relaxed again and calculated wholly in PBEsol, with a U of 3.9 eV on Mn. Its volume there is 0.1% smaller. Its gap on the k-mesh is then 1.50 eV. That gives a mean electronic permittivity of 3.79 and a static one of 17.8, with the lowest vibration at 19 cm⁻¹. That relaxation, and any run in PBEsol with phonons or Berry phases, count in this record's times, but not in its values.", "The remaining notes are on the crystal's structure and ground state.", "The magnetic order is undecided, since the lowest states are too close to rank with confidence.", "The gap depends on the order: in r²SCAN+U and on the same k-points, another state, with a net moment of 5.0 μB per formula unit, has a gap that is 0.14 eV narrower."]}, "run_times": {"this_property": ["r²SCAN+U finite-difference Γ-point phonons with their ground state (42 atoms, 36 k-points, spin-polarised): 3.9 h on 16 vCPUs (Intel Xeon).", "r²SCAN+U single point with Berry-phase polarisation, 127 runs (42 atoms, 80 k-points, spin-polarised): 54 s to 8.4 min each on 16 vCPUs, summing to 4.9 h.", "HSE06 single point (42 atoms, 12 k-points, spin-polarised): 3.9 min on 16 vCPUs (Intel Xeon).", "HSE06 DFPT permittivity and Born charges with their ground state (42 atoms, 12 k-points, further k-points of its own for the field's response, spin-polarised): 28 min on 32 vCPUs (Intel Xeon).", "PBEsol+U single point, 2 runs (42 atoms, spin-polarised): 36 s (24 k-points) and 49 s (90 k-points) on 16 vCPUs.", "PBEsol+U relaxation (42 atoms, 24 k-points, spin-polarised, 11 steps): 93 s on 16 vCPUs (Intel Xeon).", "PBEsol+U single point with band energies, 2 runs (42 atoms, 90 k-points, spin-polarised): 98 s (bands at 107 k-points) and 1.8 min (bands at 29 k-points) on 16 vCPUs.", "PBEsol+U DFPT Γ-point phonons, permittivity and Born charges with their ground state (42 atoms, 36 k-points, further k-points of its own for the field's response, spin-polarised): 1.7 h on 16 vCPUs (Intel Xeon).", "PBEsol+U DFPT Γ-point phonons with their ground state (42 atoms, 144 k-points, spin-polarised): 1.8 h on 16 vCPUs (AMD EPYC).", "Together these used 214 vCPU-hours."]}}